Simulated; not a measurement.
{"formula": "Cs3Ac(PO4)2", "space_group": "P2_1/m", "property": "electric field gradients and quadrupole couplings", "method": {"name": "r²SCAN", "program": "dft", "known_error": "In our tests on 74 crystals, 83 quadrupole couplings of various elements lay typically 10% from the measured ones, and within 25% four times in five, though small ones can be far off."}, "notes": ["The gradients are for atoms at rest. Vzz is the tensor's principal value of largest size. A coupling is the size of eQVzz/h, for the isotope's tabulated quadrupole moment Q (Stone, IAEA, INDC(NDS)-0833, 2021). A site's number counts its element's sites in the structure's order.", "We haven't compared a gradient at Ac with measurement, so the known error doesn't cover it.", "The values leave out spin–orbit coupling.", "The remaining notes are on the crystal's structure and ground state.", "The gap in r²SCAN is typically 20 to 30% too narrow, by our tests."], "values": {"sites": {"Cs1": {"Vzz_1e21_V_per_m2": -4.99, "asymmetry": 0.1, "isotope": "133Cs", "quadrupole_coupling_size_MHz": 0.414, "highest_NQR_line_MHz": 0.089}, "Cs2": {"Vzz_1e21_V_per_m2": -2.99, "asymmetry": 0.19, "isotope": "133Cs", "quadrupole_coupling_size_MHz": 0.248, "highest_NQR_line_MHz": 0.053}, "Cs3": {"Vzz_1e21_V_per_m2": 9.95, "asymmetry": 0.26, "isotope": "133Cs", "quadrupole_coupling_size_MHz": 0.825, "highest_NQR_line_MHz": 0.176}, "Ac": {"Vzz_1e21_V_per_m2": -21.2, "asymmetry": 0.2}, "P1": {"Vzz_1e21_V_per_m2": -1.35, "asymmetry": 0.46}, "P2": {"Vzz_1e21_V_per_m2": -0.42, "asymmetry": 0.51}, "O1": {"Vzz_1e21_V_per_m2": 7.75, "asymmetry": 0.07, "Vzz_axis": "along a (towards a neighbouring P)", "isotope": "17O", "quadrupole_coupling_size_MHz": 4.8, "highest_NQR_line_MHz": 1.44}, "O2": {"Vzz_1e21_V_per_m2": 9.13, "asymmetry": 0.03, "Vzz_axis": "towards a neighbouring P", "isotope": "17O", "quadrupole_coupling_size_MHz": 5.65, "highest_NQR_line_MHz": 1.69}, "O3": {"Vzz_1e21_V_per_m2": 7.36, "asymmetry": 0.06, "Vzz_axis": "towards a neighbouring P", "isotope": "17O", "quadrupole_coupling_size_MHz": 4.56, "highest_NQR_line_MHz": 1.37}, "O4": {"Vzz_1e21_V_per_m2": 7.61, "asymmetry": 0.18, "Vzz_axis": "towards a neighbouring P", "isotope": "17O", "quadrupole_coupling_size_MHz": 4.71, "highest_NQR_line_MHz": 1.4}, "O5": {"Vzz_1e21_V_per_m2": 8.18, "asymmetry": 0.17, "Vzz_axis": "towards a neighbouring P", "isotope": "17O", "quadrupole_coupling_size_MHz": 5.07, "highest_NQR_line_MHz": 1.51}, "O6": {"Vzz_1e21_V_per_m2": 8.48, "asymmetry": 0.1, "Vzz_axis": "towards a neighbouring P", "isotope": "17O", "quadrupole_coupling_size_MHz": 5.25, "highest_NQR_line_MHz": 1.57}}}, "structure": {"cell": {"a": 8.227, "b": 5.981, "c": 10.183, "beta": 90.5}, "sites": [["Cs", "2e", 0.0012, 0.25, 0.3075], ["Cs", "2e", 0.135, 0.25, 0.9101], ["Cs", "2e", 0.7124, 0.25, 0.5804], ["Ac", "2e", 0.4972, 0.25, 0.2085], ["P", "2e", 0.2831, 0.25, 0.5913], ["P", "2e", 0.6813, 0.25, 0.9271], ["O", "2e", 0.0968, 0.25, 0.5948], ["O", "2e", 0.3439, 0.25, 0.4472], ["O", "2e", 0.4959, 0.25, 0.948], ["O", "2e", 0.7623, 0.25, 0.0655], ["O", "4f", 0.2675, 0.5378, 0.1496], ["O", "4f", 0.3489, 0.0393, 0.6641]], "relaxed_in": "r²SCAN", "starting_structure": "a guess, made by putting other elements into another crystal's structure, and relaxing or resizing it with learned potentials"}, "ground_state": {"method": "r²SCAN", "program": "dft", "energy_above_hull_meV_per_atom": 0, "magnetic_order": "none"}, "notes_on_the_results": {"notes": ["By Löwdin's projections, O2's p orbital along the axis of Vzz holds 1.53 electrons, and the two across it 1.75 each on average; O5's p orbital along the axis of Vzz holds 1.54 electrons, and the two across it 1.74 each on average; O6's p orbital along the axis of Vzz holds 1.53 electrons, and the two across it 1.75 each on average. These counts move charge from anions to cations, so they compare only between sites with like neighbours, and to about 0.03 electron. In our tests such counts followed large changes of a gradient, but not always those of about 10%."]}, "run_times": {"this_property": ["r²SCAN single point with electric field gradients (28 atoms, 80 k-points): 18 s on 16 vCPUs (Intel Xeon).", "r²SCAN single point (28 atoms, 80 k-points): 33 s on 16 vCPUs (Intel Xeon).", "Together these used 14 vCPU-minutes."]}}